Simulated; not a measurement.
{"formula": "Cu2NiBS4", "space_group": "I-4", "property": "magnetic ground state among collinear orders", "method": {"name": "r²SCAN", "program": "dft", "known_error": "On metals of V to Ni other than oxides and halides in our tests, it told rightly whether a magnet has a net moment or is an antiferromagnet in 82 of 96, made strong magnets' net moments 14% too large on average, and gave moments to 13 of 22 that have no magnetic order. Its competing phases and elements may have used any of our builds. Put on one zero, their energies agreed within 0.13 meV per atom in nine of ten, but about one magnetic run in fifty ended in another state."}, "notes": ["The moments are spins alone, and a site's is that within a sphere whose radius is about 0.4 of its atom's shortest bond.", "A label such as Cu1 counts that element's sites, in the structure's order.", "Plain r²SCAN's moments in the antiferromagnetic metals that we tested were about right where the measured ones are large, but 1 to 2 μB too high where those are about 2 μB or less. Plain r²SCAN also gives moments, small or large, to many metals that have no magnetic order.", "Without a U, r²SCAN can turn an insulating sulfide or selenide with moments into a metal, as r²SCAN did GaV₄S₈ in our tests, though most such metals had no gap in HSE06 either."], "caution": "Some of these results are doubtful; see the notes after them.", "values": {"magnetic_order": "antiferromagnetic", "kind_of_order_is_decided_in_this_method": true, "net_moment_μB_per_formula_unit": 0.0, "site_moments_μB": {"Cu1": [0.13, -0.13], "Ni": [1.19, -1.19], "S": [0.07, -0.07]}, "list_of_orders": [{"order": "the ground state's order (spins opposed in none of the Ni–Ni pairs at 5.03 Å and all at 6.08 Å)", "energy_meV_per_magnetic_atom": -107}, {"order": "spins opposed in half of the Ni–Ni pairs at 5.03 Å and half at 6.08 Å", "energy_meV_per_magnetic_atom": -92}, {"order": "spins opposed in all of the Ni–Ni pairs at 5.03 Å and half at 6.08 Å", "energy_meV_per_magnetic_atom": -71}, {"order": "parallel spins", "energy_meV_per_magnetic_atom": 0}]}, "structure": {"cell": {"a": 5.02, "c": 9.869}, "sites": [["Cu", "2a", 0, 0, 0], ["Cu", "2c", 0, 0.5, 0.25], ["Ni", "2b", 0, 0, 0.5], ["B", "2d", 0, 0.5, 0.75], ["S", "8g", 0.217, 0.2749, 0.6354]], "relaxed_in": "r²SCAN", "starting_structure": "a calculated one from the Alexandria database"}, "ground_state": {"method": "r²SCAN", "program": "dft", "energy_above_hull_meV_per_atom": 5}, "notes_on_the_results": {"notes": ["By their coarse meshes of k-points, the list's energies can be several meV off.", "Spins are parallel out to 5.02 Å, and opposed in all of the Ni–Ni pairs at 6.08 Å and in none at 7.10 Å. The spins form alternating (001) layers, 4.9 Å apart.", "This is the lowest state found from seven collinear starts. The list's distances and energies, per Ni, are from rougher runs with fewer k-points, on the structure relaxed from parallel spins. With the two compared states relaxed and with the full k-points, this state lies 110 meV per Ni below parallel spins. The list leaves out the state without moments, which lies at +102.", "By our own fit to the orders' energies, the couplings compete. So a non-collinear order, which this search leaves out, may be lower."]}}